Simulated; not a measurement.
{"formula": "La2CuAu", "space_group": "Pmn2_1", "property": "Mössbauer parameters", "of": {"nucleus": "197Au"}, "method": {"name": "r²SCAN", "program": "dft", "known_error": "Those of linear gold(I) were 11 to 38% too small, and those of square-planar gold(III) up to 1.9 mm/s off, most of all where the measured one is near zero."}, "notes": ["Spin–orbit coupling is left out, which can move the gradients at and beside Au. In our tests it moved some heavy elements' by next to nothing, and Bi's in Bi₂Se₃ by over half.", "The line was fitted to shifts from −1.47 to +2.45 mm/s, so one outside that range may be further off."], "caution": "The crystal's structure or ground state is in some doubt; see the notes after the results.", "values": {"sites": {"Au": {"isomer_shift_mm_per_s": null, "quadrupole_splitting_mm_per_s": -2.51, "Vzz_1e21_V_per_m2": -23.1, "asymmetry": 0.38, "Vzz_axis": "along a"}}}, "structure": {"cell": {"a": 4.754, "b": 7.66, "c": 5.803}, "sites": [["La", "2a", 0, 0.0671, 0], ["La", "2a", 0, 0.5665, 0.2447], ["Cu", "2a", 0, 0.2139, 0.4989], ["Au", "2a", 0, 0.7132, 0.7463]], "relaxed_in": "r²SCAN", "starting_structure": "a calculated one from the Open Quantum Materials Database"}, "ground_state": {"method": "r²SCAN", "program": "dft", "energy_above_hull_meV_per_atom": 12, "magnetic_order": "none"}, "notes_on_the_results": {"notes": ["The parameters are for atoms at rest. Velocities are for the γ ray of 77.3 keV. The splitting has the sign of eQVzz, for the ground level's tabulated quadrupole moment Q of +547 mb (Stone, IAEA, INDC(NDS)-0833, 2021).", "At Au the isomer shift comes out as +7.09 mm/s.", "By Löwdin's projections in the DFT code, Au's d orbitals hold 9.55 electrons, and dxy + dx²−y² − (dxz + dyz)/2 − dz² is −0.01, with z along the axis of Vzz. These counts move charge from anions to cations, so they compare only between sites with like neighbours, and to about 0.03 electron. A positive imbalance makes Vzz more positive, but uneven p orbitals, which aren't counted, often outweigh it.", "The isomer shift is against a source in Pt, from the density at the nucleus by a straight line that is fitted to the measured shifts of 12 sites. It misses those by nearly a fifth of their range, so the shift isn't given as a value.", "The remaining notes are on the crystal's structure and ground state.", "Learned potentials relaxed some other structures of this formula and put them higher, and DFT didn't calculate them, so one may still be lower."]}, "run_times": {"this_property": ["r²SCAN single point with electric field gradients (8 atoms, 1,872 k-points): 86 s on 16 vCPUs (Intel Xeon).", "r²SCAN single point with electric field gradients on a coarser k-mesh as a check (8 atoms, 864 k-points): 1.9 min on 4 vCPUs (Intel Xeon).", "r²SCAN single point (8 atoms, 420 k-points): 71 s on 4 vCPUs (AMD EPYC).", "Together these used 35 vCPU-minutes."]}}